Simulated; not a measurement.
{"series": "Ions by the loss of Br from MOBr4, in the gas", "what_changes": "the central atom, M", "about": "These values are gathered from the members' own records, and the series may have further members that aren't given here. A pair of members is compared in the methods that have both. The methods disagree on it if two put it in opposite orders, each by more than any stated margin, and it's otherwise too close to tell if one is within that margin. Signs are counted likewise. A percentage is null where the mean size is within the margin. Agreement between methods doesn't show that they're right.", "quantities": [{"quantity": "the threshold at 0 K of dissociative attachment, with the electron on what is lost, in eV", "methods_and_checks": ["A threshold is the least energy that an electron has to bring for the parts at rest, with no barrier or resonance calculated, and a negative one means that the step gives out energy. Single points in PySCF, in a triple-zeta basis with diffuse functions (quadruple zeta for CCSD(T)), on ωB97X-D3(BJ) structures, with a shared spin–orbit shift and, unless the value is vertical, zero-point energy. A member may never have been made. Each ion has the lowest form that any start reached. Other isomers weren't searched for, and may lie lower. Thresholds of attachment aren't checked against measurements."], "members": [{"member": "e⁻ + MoOBr4 → MoOBr3 + Br⁻", "ωB97M-V": -2.19, "PBE0-D3(BJ)": -1.88, "r²SCAN-D4": -1.68, "B2GP-PLYP-D3(BJ)": -1.62, "CCSD(T)": -1.94}, {"member": "e⁻ + WOBr4 → WOBr3 + Br⁻", "ωB97M-V": -1.37, "PBE0-D3(BJ)": -1.08, "r²SCAN-D4": -0.96, "B2GP-PLYP-D3(BJ)": -0.91, "CCSD(T)": -1.2}, {"member": "e⁻ + RuOBr4 → RuOBr3 + Br⁻", "ωB97M-V": -2.32, "PBE0-D3(BJ)": -2.14, "r²SCAN-D4": -2.03, "B2GP-PLYP-D3(BJ)": -1.68, "CCSD(T)": -2.04}, {"member": "e⁻ + IrOBr4 → IrOBr3 + Br⁻", "ωB97M-V": -2.48, "PBE0-D3(BJ)": -2.22, "r²SCAN-D4": -2.07, "B2GP-PLYP-D3(BJ)": -2.38, "CCSD(T)": -2.45}], "agreement": {"margin": 0.05, "all methods": {"on_each_member's_sign": {"agree": 4, "disagree": 0}, "on_each_pair's_order": {"agree": 5, "disagree": 0, "too_close_to_tell": 1}}, "PBE0-D3(BJ) against ωB97M-V": {"on_each_member's_sign": {"agree": 4, "disagree": 0}, "on_each_pair's_order": {"agree": 6, "disagree": 0}, "mean_difference": 0.26, "mean_absolute_difference_as_percent_of_the_mean_size": 12.4, "mean_absolute_difference_in_changes_between_members_as_percent_of_their_mean_size": 12.1}, "r²SCAN-D4 against ωB97M-V": {"on_each_member's_sign": {"agree": 4, "disagree": 0}, "on_each_pair's_order": {"agree": 5, "disagree": 0, "too_close_to_tell": 1}, "mean_difference": 0.405, "mean_absolute_difference_as_percent_of_the_mean_size": 19.4, "mean_absolute_difference_in_changes_between_members_as_percent_of_their_mean_size": 19.1}, "B2GP-PLYP-D3(BJ) against ωB97M-V": {"on_each_member's_sign": {"agree": 4, "disagree": 0}, "on_each_pair's_order": {"agree": 6, "disagree": 0}, "mean_difference": 0.443, "mean_absolute_difference_as_percent_of_the_mean_size": 21.2, "mean_absolute_difference_in_changes_between_members_as_percent_of_their_mean_size": 50.0}, "CCSD(T) against ωB97M-V": {"on_each_member's_sign": {"agree": 4, "disagree": 0}, "on_each_pair's_order": {"agree": 6, "disagree": 0}, "mean_difference": 0.182, "mean_absolute_difference_as_percent_of_the_mean_size": 8.7, "mean_absolute_difference_in_changes_between_members_as_percent_of_their_mean_size": 24.0}}}, {"quantity": "the threshold at 0 K of dissociative ionisation, in eV", "methods_and_checks": ["A threshold is the least energy that an electron has to bring for the parts at rest, with no barrier or resonance calculated, and a negative one means that the step gives out energy. Single points in PySCF, in a triple-zeta basis with diffuse functions (quadruple zeta for CCSD(T)), on ωB97X-D3(BJ) structures, with a shared spin–orbit shift and, unless the value is vertical, zero-point energy. A member may never have been made. Each ion has the lowest form that any start reached. Other isomers weren't searched for, and may lie lower. The check that follows covers only the members that are marked as within it. On 16 measured thresholds of dissociative ionisation (of halomethanes, three hydrides and three carbonyls), ωB97M-V is off by a mean of 0.25 eV (2.1%), which passes the limit of 3% that was set beforehand, as do its trends."], "members": [{"member": "e⁻ + MoOBr4 → MoOBr3⁺ + Br + 2 e⁻", "ωB97M-V": 9.61, "PBE0-D3(BJ)": 9.72, "r²SCAN-D4": 9.76, "B2GP-PLYP-D3(BJ)": 9.63, "CCSD(T)": 9.63}, {"member": "e⁻ + WOBr4 → WOBr3⁺ + Br + 2 e⁻", "ωB97M-V": 9.82, "PBE0-D3(BJ)": 9.91, "r²SCAN-D4": 9.93, "B2GP-PLYP-D3(BJ)": 9.86, "CCSD(T)": 9.81}, {"member": "e⁻ + RuOBr4 → RuOBr3⁺ + Br + 2 e⁻", "ωB97M-V": 10.45, "PBE0-D3(BJ)": 10.29, "r²SCAN-D4": 10.15, "B2GP-PLYP-D3(BJ)": 10.57, "CCSD(T)": 10.48}, {"member": "e⁻ + IrOBr4 → IrOBr3⁺ + Br + 2 e⁻", "note": "In the reference determinant of B2GP-PLYP-D3(BJ), IrOBr3⁺ is a mixture of spins (⟨S²⟩ is 0.92, against 0.75 for a pure doublet), which makes B2GP-PLYP-D3(BJ) less sure.", "ωB97M-V": 10.42, "PBE0-D3(BJ)": 10.42, "r²SCAN-D4": 10.37, "B2GP-PLYP-D3(BJ)": 10.43, "CCSD(T)": 10.36}], "agreement": {"margin": 0.05, "all methods": {"on_each_member's_sign": {"agree": 4, "disagree": 0}, "on_each_pair's_order": {"agree": 5, "disagree": 1}}, "PBE0-D3(BJ) against ωB97M-V": {"on_each_member's_sign": {"agree": 4, "disagree": 0}, "on_each_pair's_order": {"agree": 5, "disagree": 0, "too_close_to_tell": 1}, "mean_difference": 0.01, "mean_absolute_difference_as_percent_of_the_mean_size": 0.9, "mean_absolute_difference_in_changes_between_members_as_percent_of_their_mean_size": 28.8}, "r²SCAN-D4 against ωB97M-V": {"on_each_member's_sign": {"agree": 4, "disagree": 0}, "on_each_pair's_order": {"agree": 5, "disagree": 0, "too_close_to_tell": 1}, "mean_difference": -0.0225, "mean_absolute_difference_as_percent_of_the_mean_size": 1.5, "mean_absolute_difference_in_changes_between_members_as_percent_of_their_mean_size": 48.4}, "B2GP-PLYP-D3(BJ) against ωB97M-V": {"on_each_member's_sign": {"agree": 4, "disagree": 0}, "on_each_pair's_order": {"agree": 5, "disagree": 0, "too_close_to_tell": 1}, "mean_difference": 0.0475, "mean_absolute_difference_as_percent_of_the_mean_size": 0.5, "mean_absolute_difference_in_changes_between_members_as_percent_of_their_mean_size": 11.2}, "CCSD(T) against ωB97M-V": {"on_each_member's_sign": {"agree": 4, "disagree": 0}, "on_each_pair's_order": {"agree": 5, "disagree": 0, "too_close_to_tell": 1}, "mean_difference": -0.005, "mean_absolute_difference_as_percent_of_the_mean_size": 0.3, "mean_absolute_difference_in_changes_between_members_as_percent_of_their_mean_size": 9.6}}}, {"quantity": "the threshold at 0 K of dissociative attachment, with the electron on what remains, in eV", "methods_and_checks": ["A threshold is the least energy that an electron has to bring for the parts at rest, with no barrier or resonance calculated, and a negative one means that the step gives out energy. Single points in PySCF, in a triple-zeta basis with diffuse functions (quadruple zeta for CCSD(T)), on ωB97X-D3(BJ) structures, with a shared spin–orbit shift and, unless the value is vertical, zero-point energy. A member may never have been made. Each ion has the lowest form that any start reached. Other isomers weren't searched for, and may lie lower. Thresholds of attachment aren't checked against measurements."], "members": [{"member": "e⁻ + MoOBr4 → MoOBr3⁻ + Br", "note": "ωB97M-V is 0.48 eV from CCSD(T) for this value, so the main value is unsure. CCSD(T) is unsure, since its triples move it by 0.84 eV for this value.", "ωB97M-V": -2.34, "PBE0-D3(BJ)": -1.74, "r²SCAN-D4": -1.27, "B2GP-PLYP-D3(BJ)": -1.35, "CCSD(T)": -1.87}, {"member": "e⁻ + WOBr4 → WOBr3⁻ + Br", "note": "CCSD(T) is unsure, since its triples move it by 0.62 eV for this value.", "ωB97M-V": -0.84, "PBE0-D3(BJ)": -0.31, "r²SCAN-D4": 0.06, "B2GP-PLYP-D3(BJ)": -0.04, "CCSD(T)": -0.49}, {"member": "e⁻ + RuOBr4 → RuOBr3⁻ + Br", "note": "ωB97M-V is 0.50 eV from CCSD(T) for this value, so the main value is unsure. CCSD(T) is unsure, since its triples move it by 0.69 eV for this value.", "ωB97M-V": -3.16, "PBE0-D3(BJ)": -2.59, "r²SCAN-D4": -2.12, "B2GP-PLYP-D3(BJ)": -2.08, "CCSD(T)": -2.66}, {"member": "e⁻ + IrOBr4 → IrOBr3⁻ + Br", "note": "In the reference determinant of CCSD(T), IrOBr3⁻ is a mixture of spins (⟨S²⟩ is 0.90, against 0.75 for a pure doublet), which makes CCSD(T) and B2GP-PLYP-D3(BJ) less sure.", "ωB97M-V": -2.94, "PBE0-D3(BJ)": -2.42, "r²SCAN-D4": -2.09, "B2GP-PLYP-D3(BJ)": -2.28, "CCSD(T)": -2.69}], "agreement": {"margin": 0.05, "all methods": {"on_each_member's_sign": {"agree": 3, "disagree": 1}, "on_each_pair's_order": {"agree": 5, "disagree": 1}}, "PBE0-D3(BJ) against ωB97M-V": {"on_each_member's_sign": {"agree": 4, "disagree": 0}, "on_each_pair's_order": {"agree": 6, "disagree": 0}, "mean_difference": 0.555, "mean_absolute_difference_as_percent_of_the_mean_size": 23.9, "mean_absolute_difference_in_changes_between_members_as_percent_of_their_mean_size": 3.7}, "r²SCAN-D4 against ωB97M-V": {"on_each_member's_sign": {"agree": 3, "disagree": 1}, "on_each_pair's_order": {"agree": 5, "disagree": 0, "too_close_to_tell": 1}, "mean_difference": 0.965, "mean_absolute_difference_as_percent_of_the_mean_size": 41.6, "mean_absolute_difference_in_changes_between_members_as_percent_of_their_mean_size": 10.6}, "B2GP-PLYP-D3(BJ) against ωB97M-V": {"on_each_member's_sign": {"agree": 3, "disagree": 0, "too_close_to_tell": 1}, "on_each_pair's_order": {"agree": 5, "disagree": 1}, "mean_difference": 0.882, "mean_absolute_difference_as_percent_of_the_mean_size": 38.0, "mean_absolute_difference_in_changes_between_members_as_percent_of_their_mean_size": 19.2}, "CCSD(T) against ωB97M-V": {"on_each_member's_sign": {"agree": 4, "disagree": 0}, "on_each_pair's_order": {"agree": 5, "disagree": 0, "too_close_to_tell": 1}, "mean_difference": 0.392, "mean_absolute_difference_as_percent_of_the_mean_size": 16.9, "mean_absolute_difference_in_changes_between_members_as_percent_of_their_mean_size": 11.5}}}]}